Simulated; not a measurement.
{"formula": "C13H9BrN4", "space_group": "Cc", "property": "Bader charges", "method": {"name": "r²SCAN+rVV10, with Bader's analysis of the density", "program": "our DFT code", "known_error": "In our tests on over 100 crystals, our DFT code's and VASP's mean charges of an element differed by 0.01 e in the median, and by about 0.3 e at most, in perchlorates, where our DFT code's match a calculation with all the electrons."}, "notes": ["Sites are numbered by element in the order of the structure's list, and are given only where an element's atoms differ by 0.05 e or more.", "A Bader charge is not an oxidation state: in a salt it's usually smaller, and in an alloy it also counts how the atoms share the space.", "Our own script averages the atoms' charges, and gives any maximum of the density on a bond between two like atoms of a non-metal or metalloid to those atoms.", "The remaining notes are on the crystal's structure and ground state.", "In a crystal of molecules, the gap in r²SCAN+rVV10 was typically 35 to 45% narrower than by G₀W₀ in our tests."], "values": {"mean_charges_e": {"C": 0.09, "H": 0.08, "N": -0.45, "Br": -0.09}, "charges_of_unlike_sites_e": {"C1": -0.03, "C2": -0.03, "C3": -0.04, "C4": -0.11, "C5": 0.03, "C6": 0.03, "C7": 0.02, "C8": 0.02, "C9": 0.32, "C10": 1.0, "C11": 0.01, "C12": -0.03, "C13": -0.02, "H1": 0.06, "H2": 0.04, "H3": 0.05, "H4": 0.08, "H5": 0.1, "H6": 0.1, "H7": 0.13, "H8": 0.06, "H9": 0.09, "N1": -0.42, "N2": -0.07, "N3": -0.67, "N4": -0.62}, "mean_basin_volumes_Å3": {"C": 10.5, "H": 6.7, "N": 13.2, "Br": 35.9}}, "structure": {"cell": {"a": 10.846, "b": 10.996, "c": 9.693, "beta": 93.03}, "sites": [["C", "4a", 0, 0.0684, 0], ["C", "4a", 0.0168, 0.2754, 0.0799], ["C", "4a", 0.0314, 0.1515, 0.1047], ["C", "4a", 0.1906, 0.2966, 0.6129], ["C", "4a", 0.2096, 0.3901, 0.7078], ["C", "4a", 0.2168, 0.1764, 0.6464], ["C", "4a", 0.2535, 0.3619, 0.8411], ["C", "4a", 0.2604, 0.1483, 0.7794], ["C", "4a", 0.2776, 0.2412, 0.8756], ["C", "4a", 0.3928, 0.2225, 0.2129], ["C", "4a", 0.441, 0.2664, 0.3465], ["C", "4a", 0.4557, 0.3909, 0.3713], ["C", "4a", 0.4716, 0.1833, 0.4518], ["H", "4a", 0.0084, 0.0285, 0.5193], ["H", "4a", 0.0386, 0.3412, 0.1608], ["H", "4a", 0.0667, 0.1199, 0.2052], ["H", "4a", 0.1902, 0.4836, 0.6793], ["H", "4a", 0.2061, 0.105, 0.5699], ["H", "4a", 0.2675, 0.4327, 0.9177], ["H", "4a", 0.2835, 0.0554, 0.8063], ["H", "4a", 0.4314, 0.4549, 0.2894], ["H", "4a", 0.4591, 0.0868, 0.4334], ["N", "4a", 0.3213, 0.2114, 0.0114], ["N", "4a", 0.3359, 0.0971, 0.0537], ["N", "4a", 0.3551, 0.293, 0.1069], ["N", "4a", 0.3813, 0.1027, 0.1807], ["Br", "4a", 0.1253, 0.3323, 0.4317]], "relaxed_in": "r²SCAN+rVV10", "starting_structure": "a measured one from the Crystallography Open Database"}, "ground_state": {"method": "r²SCAN+rVV10", "program": "our DFT code", "energy_above_hull_meV_per_atom": 318, "magnetic_order": "none"}, "notes_on_the_results": {"notes": ["The remaining notes are on the crystal's structure and ground state.", "Its volume ends 7% smaller than in the measured structure from which it began. The calculation leaves out thermal and zero-point expansion."]}, "run_times": {"this_property": ["Our DFT code, r²SCAN+rVV10 single point with Bader charges (54 atoms, 75 k-points): 37 s on 16 vCPUs (AMD EPYC)."]}}